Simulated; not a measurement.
{"formula": "Sr2V2O7", "space_group": "P-1", "property": "refractive index and optical absorption", "method": {"name": "r²SCAN by independent particles, moved to HSE06's gap, without excitons, local fields, phonons or spin–orbit coupling", "program": "dft", "known_error": "In our tests on 54 crystals with direct gaps over 1.2 eV, it missed the refractive index measured below the gap by 3% on average, while Abbe numbers were about a quarter too high, and absorption near the edge was often only half the measured."}, "notes": ["The onsets share the error of HSE06's gap. In our tests on 35 oxides of early transition metals to which it gave over 4 eV, HSE06's gap was always wider than the measured one, mostly an edge of absorption, by 1.0 eV on average.", "Coordinates of k are in the reciprocal axes of the conventional cell.", "The remaining notes are on the crystal's structure and ground state.", "In our tests on thirteen oxides of pentavalent V, the gap in r²SCAN was from 13% narrower than the measured one to 30% wider, and more often wider."], "structure": {"cell": {"a": 7.051, "b": 7.098, "c": 12.981, "alpha": 99.21, "beta": 93.59, "gamma": 90.84}, "sites": [["Sr", "2i", 0.0751, 0.3419, 0.3444], ["Sr", "2i", 0.2469, 0.7335, 0.1536], ["Sr", "2i", 0.329, 0.2857, 0.6389], ["Sr", "2i", 0.3656, 0.874, 0.862], ["V", "2i", 0.1581, 0.8188, 0.4172], ["V", "2i", 0.1649, 0.196, 0.0891], ["V", "2i", 0.2205, 0.3987, 0.8909], ["V", "2i", 0.4453, 0.802, 0.6132], ["O", "2i", 0.0088, 0.3266, 0.5455], ["O", "2i", 0.0075, 0.8715, 0.8407], ["O", "2i", 0.0495, 0.9711, 0.3505], ["O", "2i", 0.0732, 0.2826, 0.9722], ["O", "2i", 0.0742, 0.4341, 0.7887], ["O", "2i", 0.3004, 0.6747, 0.3405], ["O", "2i", 0.3013, 0.3628, 0.1651], ["O", "2i", 0.3025, 0.6585, 0.6705], ["O", "2i", 0.3042, 0.9362, 0.5304], ["O", "2i", 0.3089, 0.0091, 0.0534], ["O", "2i", 0.3132, 0.6032, 0.9575], ["O", "2i", 0.3842, 0.3183, 0.4508], ["O", "2i", 0.3914, 0.2525, 0.8405], ["O", "2i", 0.4587, 0.034, 0.2901]], "relaxed_in": "r²SCAN", "starting_structure": "a calculated one from the Materials Project"}, "values": {"refractive_index_at_long_wavelengths": 1.93, "electronic_permittivity": 3.73, "refractive_index_at_589_nm": 1.98, "refractive_index_at_589_nm_by_polarisation": {"at 38° from c": 1.95, "at 45° from a": 1.98, "at 51° from a": 2.01}, "birefringence_at_long_wavelengths": 0.056, "birefringence_at_589_nm": 0.061, "abbe_number": 30, "onset_of_direct_absorption_at_1_per_μm_eV": 5.12, "onset_above_band_gap_eV": 0.06, "onset_of_direct_absorption_at_10_per_μm_eV": 5.24, "direct_absorption_at_589_nm_per_μm": 0, "efficiency_of_an_ideal_solar_cell_0.5_μm_thick_by_direct_absorption_percent": 0.0}, "ground_state": {"method": "r²SCAN", "program": "dft", "energy_above_hull_meV_per_atom": 0, "magnetic_order": "none"}, "notes_on_the_results": {"notes": ["Every transition is moved up by 1.24 eV, which makes the least direct gap 5.10 eV, as in HSE06. The band gap in HSE06 is 5.06 eV, and without phonons nothing is absorbed between the two.", "The transition across r²SCAN's least direct gap, at a point near k = (−0.11, 0.24, 0.11), is forbidden or nearly so: its Kane energy 2|p|²/m is under 0.01 eV. The first transition at that point whose mean Kane energy is 1 eV or more lies 0.87 eV higher.", "The polarisations' onsets lie close together: their spread, from where one reaches 1 per μm to where all do, is 0.06 eV.", "Up to 12 eV, the mean ε₂, smoothed, has peaks of 5.0 at 6.0 eV, 4.9 at 8.7 eV and 3.4 at 10.3 eV."]}, "run_times": {"this_property": ["HSE06 single point with band energies (44 atoms, 12 k-points, bands at 4 k-points): 2.8 min on 32 vCPUs (AMD EPYC).", "r²SCAN single point with independent-particle optics, 2 runs (44 atoms, 32 k-points): 65 s (1 k-point for the optics, 157 empty bands) and 14 min (215 empty bands) on 16 vCPUs.", "Together these used 5.6 vCPU-hours."]}}